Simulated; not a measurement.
{"material": "amorphous SiO₂/largely crystalline HfO₂ with an oxide layer of 50% Ac and 50% Ge", "family": "dipole layers between amorphous silica and largely crystalline hafnia", "design": {"dopant": "Ge", "codopant": "Ac", "share": 50}, "added_cations_1e14_per_cm2": {"Ac": 3.63, "Ge": 3.63}, "method": "Learned potentials made this structure. NEP89 quenched the two films, and PET-MAD relaxed them, and then, with every mass set to 25 u, melted the middle of the stack at 5000 K, held it at 3200 K for 4.5 ps, cooled it to 1400 K in 9 ps and then to 100 K, and relaxed it. r²SCAN at 500 eV (PAW, Γ point, dipole correction) then relaxed it for up to 12 steps, towards 0.12 eV/Å. Atoms tagged 0 stayed where the potentials put them, and those tagged 2 moved as one body. The undoped stacks' and crystalline oxides' values were calculated beforehand in the DFT code, with the same PAW files. A threshold shift is the vacuum step of a blank, which is the same stack with a layer of HfO₂, less this stack's.", "check_against_measurements": "This method missed its check: for six elements, differences between mean shifts were 0.32 V off, where 0.25 was allowed and predicting no change gives 0.44. That supports a large change's direction, and not its size. The other quantities are unchecked. No measured shift was compared for Ac. No measured shift was compared for Ge.", "limits": "There is no silicon channel, gate metal or fixed charge, and the layer was put at the interface by hand. The potentials have no explicit long-range electrostatics. PET-MAD's energies favour large dipoles more than r²SCAN's do, so it probably exaggerates differences between layers. The slab's free faces can set its gap. The melt's height is fixed by an assumed volume for each oxide, which the added thickness mostly repeats.", "note": "This is one small glass. Its step scatters from glass to glass by 0.6 to 1.2 V, depending on the layer, so only the mean of many is a prediction. A state's shares are as the DFT code divides it among the atoms, and another division would give other shares.", "zero_of_the_shifts": "The blank only adds HfO₂ to HfO₂, which should shift nothing, yet its vacuum step lies 0.26 ± 0.05 V from that of the stack with no layer, for an unknown cause. So the zero of these shifts is unsure by about that much, and those from the blank were mostly more negative than the measured ones.", "threshold_shift_of_all_cells_V": {"mean": -0.442, "standard_error": 0.082, "cells": 124, "mean_from_the_stack_with_no_layer": -0.177}, "r2SCAN": {"vacuum_step_hafnia_less_silica_eV": 0.351, "slab_gap_eV": 2.573, "highest_filled_state_shares": {"Si": 0.0, "O": 0.96, "Hf": 0.04, "Ac": 0.0, "Ge": 0.0}, "lowest_empty_state_shares": {"Si": 0.02, "O": 0.58, "Hf": 0.1, "Ac": 0.02, "Ge": 0.28}, "threshold_shift_V": -2.268, "largest_force_left_eV_per_angstrom": 0.095, "dopants": {"Ac": {"effective_coordination_number": 5.69, "oxygen_bond_angstrom": 2.574, "share_of_its_oxygens_on_Si": 0.55, "share_of_its_oxygens_on_Hf": 0.36}, "Ge": {"effective_coordination_number": 3.92, "oxygen_bond_angstrom": 1.762, "share_of_its_oxygens_on_Si": 0.29, "share_of_its_oxygens_on_Hf": 0.36}}, "Si_O_Si_bridges": 40, "oxygens_on_one_Si": 16, "O_O_bonds": 0}, "structure_from_the_learned_potentials": {"cell_angstrom": [10.5, 10.5, 29.0], "elements": "Si Si O O Si O Si O O O O O Si O O O Si O O O O Si O O Si O O O O O Si O O O O O O Si O O Si O O O Si O O O O O O Si O Si O O O Si O Si Si O Si Si Si Si Si O Si O Si O O O O Hf O Hf O O Hf O O Hf Hf Hf O Hf Hf O Hf O O O O O O O O Hf Hf O O O Hf Hf O Hf O O O O O Hf O O Hf Hf O O O Hf O O O O O Hf O O O Hf Hf O O O O Hf Hf Hf O O O O O O Ac O O O Ac Ac O O Ge O Ac O Ge O Ge O O Ge O O", "tags": "1110110010101001010011110011100110001110111001110010000001111010000001102221222211111211211112222121222122122211211222111121112111222122112121211111111111111111111111", "positions_angstrom": [[0.229, 0.048, 10.18], [9.06, 6.931, 11.442], [10.44, 1.582, 9.79], [8.092, 8.083, 7.515], [0.236, 2.882, 8.852], [9.421, 7.377, 9.897], [3.524, 4.917, 7.54], [3.116, 3.634, 6.596], [2.839, 1.929, 12.797], [4.098, 6.416, 5.049], [4.261, 3.15, 11.172], [0.769, 2.7, 5.62], [9.896, 1.127, 12.634], [2.774, 8.664, 6.019], [2.64, 6.227, 7.182], [7.504, 1.397, 9.578], [5.498, 5.743, 5.681], [10.356, 6.304, 12.202], [1.29, 6.825, 5.093], [4.812, 10.078, 5.613], [3.505, 0.656, 10.575], [4.802, 3.579, 9.7], [8.6, 8.13, 12.411], [10.185, 0.44, 14.111], [6.309, 0.128, 5.807], [5.06, 5.32, 7.188], [9.258, 9.912, 9.866], [4.11, 8.697, 10.073], [3.595, 4.482, 9.103], [6.863, 2.955, 7.25], [2.055, 2.389, 6.576], [5.142, 2.223, 8.898], [1.53, 9.764, 9.608], [10.346, 6.828, 7.434], [1.585, 2.335, 8.134], [8.13, 5.674, 8.528], [8.382, 0.674, 12.008], [7.931, 0.116, 10.494], [5.413, 1.223, 12.498], [6.619, 6.899, 5.625], [8.448, 0.313, 19.131], [0.486, 4.12, 9.824], [5.506, 9.96, 16.15], [3.594, 10.123, 8.048], [2.75, 7.057, 5.788], [7.955, 5.702, 11.231], [6.179, 4.397, 9.929], [6.654, 9.603, 10.64], [6.418, 1.572, 5.048], [9.166, 7.465, 5.193], [0.408, 0.093, 11.807], [3.431, 10.082, 6.442], [10.021, 4.987, 5.682], [7.791, 7.989, 5.908], [2.642, 0.963, 6.078], [6.151, 4.342, 5.074], [6.517, 0.387, 7.392], [3.167, 9.928, 9.574], [10.146, 2.686, 12.605], [4.061, 1.607, 11.739], [9.733, 4.984, 15.904], [9.66, 3.036, 7.603], [7.099, 5.715, 9.822], [9.029, 7.041, 8.354], [10.364, 6.546, 5.823], [6.956, 3.012, 5.617], [6.589, 1.735, 8.278], [8.534, 3.008, 5.221], [9.867, 3.431, 6.028], [7.578, 1.568, 14.484], [5.577, 8.355, 10.684], [7.341, 9.453, 5.354], [5.957, 7.382, 23.946], [8.349, 9.131, 21.939], [3.15, 0.381, 23.894], [3.068, 1.943, 19.818], [5.628, 2.132, 22.135], [9.766, 0.378, 22.424], [5.956, 0.382, 23.946], [3.1, 9.133, 21.937], [3.788, 5.616, 19.541], [8.56, 1.88, 18.792], [9.79, 1.753, 16.558], [5.429, 6.375, 16.491], [8.73, 8.031, 16.902], [7.101, 9.131, 23.524], [3.962, 3.759, 20.232], [5.416, 0.374, 17.897], [4.515, 7.382, 22.42], [2.043, 5.32, 18.534], [0.2, 9.082, 19.537], [0.731, 4.937, 15.287], [5.194, 5.384, 12.995], [5.628, 5.631, 22.134], [3.099, 2.133, 21.937], [0.708, 0.378, 23.95], [3.099, 5.635, 21.937], [1.753, 7.645, 19.787], [8.398, 3.883, 23.898], [4.953, 3.441, 16.702], [1.853, 5.629, 23.524], [5.957, 3.883, 23.948], [0.378, 9.13, 22.136], [6.932, 7.367, 17.23], [7.102, 5.631, 23.525], [1.852, 2.129, 23.524], [9.56, 0.134, 20.304], [7.102, 2.131, 23.525], [0.707, 3.88, 23.952], [3.148, 3.882, 23.892], [9.705, 7.468, 20.307], [3.7, 7.156, 17.294], [8.349, 2.133, 21.94], [2.105, 5.889, 16.518], [8.621, 9.064, 15.268], [3.149, 7.382, 23.896], [9.765, 7.379, 22.425], [4.516, 3.883, 22.42], [6.168, 4.683, 15.641], [3.565, 4.777, 15.975], [4.241, 2.046, 18.044], [0.29, 6.063, 19.438], [0.377, 5.63, 22.138], [1.458, 2.336, 18.759], [10.481, 7.379, 17.871], [4.732, 7.574, 14.836], [0.376, 2.13, 22.139], [3.339, 8.948, 16.054], [10.138, 4.233, 20.127], [5.113, 5.04, 18.104], [0.709, 7.379, 23.949], [1.854, 9.128, 23.523], [9.765, 3.879, 22.425], [4.348, 0.36, 20.16], [8.398, 7.382, 23.899], [8.398, 0.38, 23.897], [1.741, 10.35, 19.749], [3.291, 9.044, 19.852], [4.516, 0.383, 22.421], [10.163, 2.984, 18.639], [5.627, 9.132, 22.134], [6.914, 10.368, 19.063], [8.349, 5.634, 21.939], [6.68, 2.153, 16.967], [9.22, 9.708, 18.115], [8.669, 3.858, 15.36], [0.125, 8.176, 13.92], [9.944, 4.704, 17.532], [3.724, 9.69, 17.92], [4.61, 2.369, 14.971], [6.467, 3.562, 13.313], [1.26, 4.419, 12.004], [1.221, 9.862, 16.187], [3.403, 10.224, 14.449], [4.298, 6.842, 13.192], [5.313, 8.094, 12.285], [6.655, 9.809, 13.971], [6.185, 7.073, 9.887], [8.14, 2.25, 15.961], [4.458, 7.375, 20.22], [3.218, 1.454, 14.459], [1.977, 7.554, 15.429], [2.643, 6.658, 12.77], [0.527, 0.836, 15.636], [1.808, 2.006, 15.354], [9.202, 6.479, 15.582]]}, "structure_after_r2SCAN": {"cell_angstrom": [10.5, 10.5, 29.0], "elements": "Si Si O O Si O Si O O O O O Si O O O Si O O O O Si O O Si O O O O O Si O O O O O O Si O O Si O O O Si O O O O O O Si O Si O O O Si O Si Si O Si Si Si Si Si O Si O Si O O O O Hf O Hf O O Hf O O Hf Hf Hf O Hf Hf O Hf O O O O O O O O Hf Hf O O O Hf Hf O Hf O O O O O Hf O O Hf Hf O O O Hf O O O O O Hf O O O Hf Hf O O O O Hf Hf Hf O O O O O O Ac O O O Ac Ac O O Ge O Ac O Ge O Ge O O Ge O O", "tags": "1110110010101001010011110011100110001110111001110010000001111010000001102221222211111211211112222121222122122211211222111121112111222122112121211111111111111111111111", "positions_angstrom": [[0.124, -0.062, 10.078], [8.979, 6.87, 11.413], [10.38, 1.465, 9.671], [8.092, 8.083, 7.515], [0.22, 2.83, 8.866], [9.428, 7.341, 9.892], [3.524, 4.917, 7.54], [3.116, 3.634, 6.596], [2.726, 1.848, 12.706], [4.098, 6.416, 5.049], [4.233, 3.045, 11.12], [0.769, 2.7, 5.62], [9.787, 0.952, 12.582], [2.774, 8.664, 6.019], [2.64, 6.227, 7.182], [7.445, 1.37, 9.597], [5.498, 5.743, 5.681], [10.227, 6.214, 12.203], [1.29, 6.825, 5.093], [4.812, 10.078, 5.613], [3.36, 0.59, 10.505], [4.763, 3.521, 9.669], [8.478, 8.091, 12.324], [10.103, 0.234, 14.034], [6.309, 0.128, 5.807], [5.06, 5.32, 7.188], [9.137, 9.836, 9.741], [3.983, 8.602, 10.016], [3.58, 4.468, 9.089], [6.863, 2.955, 7.25], [2.055, 2.389, 6.576], [5.102, 2.187, 8.826], [1.429, 9.656, 9.492], [10.346, 6.828, 7.434], [1.585, 2.335, 8.134], [8.13, 5.674, 8.528], [8.278, 0.514, 11.948], [7.832, 0.012, 10.435], [5.288, 1.059, 12.424], [6.619, 6.899, 5.625], [8.28, 0.074, 18.999], [0.444, 4.012, 9.892], [5.285, 9.788, 16.031], [3.594, 10.123, 8.048], [2.75, 7.057, 5.788], [7.847, 5.687, 11.176], [6.152, 4.327, 9.854], [6.533, 9.518, 10.522], [6.418, 1.572, 5.048], [9.166, 7.465, 5.193], [0.292, -0.05, 11.703], [3.431, 10.082, 6.442], [10.021, 4.987, 5.682], [7.791, 7.989, 5.908], [2.642, 0.963, 6.078], [6.151, 4.342, 5.074], [6.517, 0.387, 7.392], [3.062, 9.847, 9.528], [10.026, 2.508, 12.582], [3.962, 1.51, 11.67], [9.605, 4.772, 15.772], [9.66, 3.036, 7.603], [7.034, 5.673, 9.761], [9.029, 7.041, 8.354], [10.364, 6.546, 5.823], [6.956, 3.012, 5.617], [6.589, 1.735, 8.278], [8.534, 3.008, 5.221], [9.867, 3.431, 6.028], [7.47, 1.343, 14.385], [5.466, 8.259, 10.586], [7.341, 9.453, 5.354], [5.758, 7.108, 23.793], [8.15, 8.857, 21.786], [2.95, 0.108, 23.741], [2.898, 1.686, 19.673], [5.429, 1.858, 21.982], [9.567, 0.104, 22.272], [5.757, 0.108, 23.794], [2.901, 8.859, 21.784], [3.624, 5.354, 19.439], [8.41, 1.638, 18.658], [9.658, 1.537, 16.466], [5.266, 6.172, 16.379], [8.561, 7.787, 16.782], [6.902, 8.857, 23.371], [3.8, 3.489, 20.101], [5.233, 0.153, 17.801], [4.316, 7.108, 22.267], [1.901, 5.091, 18.414], [0.016, 8.815, 19.406], [0.59, 4.768, 15.11], [5.089, 5.241, 12.857], [5.429, 5.357, 21.981], [2.9, 1.859, 21.784], [0.508, 0.105, 23.797], [2.9, 5.361, 21.785], [1.569, 7.386, 19.662], [8.198, 3.609, 23.746], [4.824, 3.242, 16.602], [1.654, 5.355, 23.372], [5.758, 3.609, 23.795], [0.178, 8.856, 21.984], [6.742, 7.187, 17.116], [6.903, 5.357, 23.372], [1.653, 1.856, 23.372], [9.388, -0.122, 20.167], [6.902, 1.857, 23.372], [0.508, 3.606, 23.8], [2.949, 3.608, 23.74], [9.521, 7.188, 20.157], [3.544, 6.963, 17.175], [8.15, 1.859, 21.787], [1.961, 5.704, 16.405], [8.494, 8.847, 15.187], [2.95, 7.108, 23.743], [9.566, 7.106, 22.272], [4.317, 3.609, 22.268], [6.033, 4.488, 15.54], [3.422, 4.599, 15.852], [4.076, 1.826, 17.909], [0.113, 5.802, 19.283], [0.178, 5.356, 21.985], [1.297, 2.092, 18.616], [10.332, 7.153, 17.736], [4.628, 7.39, 14.719], [0.177, 1.856, 21.987], [3.216, 8.786, 15.933], [9.954, 3.974, 19.987], [4.945, 4.826, 17.993], [0.51, 7.106, 23.796], [1.655, 8.854, 23.371], [9.566, 3.605, 22.273], [4.169, 0.102, 20.02], [8.199, 7.108, 23.746], [8.199, 0.106, 23.744], [1.557, 10.082, 19.597], [3.101, 8.774, 19.707], [4.317, 0.109, 22.269], [10.01, 2.74, 18.496], [5.428, 8.859, 21.981], [6.746, 10.142, 18.943], [8.15, 5.36, 21.787], [6.538, 1.957, 16.862], [9.041, 9.466, 17.988], [8.546, 3.63, 15.258], [0.074, 8.091, 13.836], [9.851, 4.482, 17.396], [3.555, 9.468, 17.811], [4.467, 2.207, 14.868], [6.385, 3.404, 13.245], [1.179, 4.295, 12.151], [1.133, 9.697, 16.12], [3.205, 10.057, 14.3], [4.204, 6.692, 13.076], [5.225, 7.951, 12.17], [6.55, 9.597, 13.831], [6.077, 7.003, 9.752], [8.004, 2.022, 15.862], [4.276, 7.12, 20.092], [3.086, 1.289, 14.352], [1.865, 7.365, 15.318], [2.548, 6.552, 12.667], [0.426, 0.66, 15.562], [1.677, 1.85, 15.251], [9.028, 6.248, 15.483]]}, "run_times": ["melt and quench of 2 cells with the learned potential PET-MAD, 64 runs (166 atoms): 2,563 to 6,130 s each on 4 vCPUs (AMD EPYC, Intel Xeon).", "r²SCAN relaxation, 128 runs (166 atoms): 280 to 3,673 s each on 16 vCPUs (AMD EPYC, Intel Xeon).", "HSE06 single point, 4 runs (166 atoms): 729 to 1,142 s each on 16 vCPUs (AMD EPYC)."]}